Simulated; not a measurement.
{"formula": "MgTi2O4", "space_group": "Imma", "property": "band gap", "method": {"name": "HSE06, without phonons or spin–orbit coupling", "program": "dft", "known_error": "In our tests on seven magnetic oxides of Ti or V, HSE06's gap was 0.9 to 2.2 eV wider than the measured one."}, "notes": ["HSE06 can hold up moments and open a false gap in a compound that is really a metal, as many with one d electron or a mixed valence are.", "Coordinates of k are in the reciprocal axes of the conventional cell.", "The remaining notes are on the crystal's structure and ground state.", "r²SCAN+U can choose the wrong magnetic order, or give one to a crystal that really has none.", "A U can give moments to a compound with one d electron that really has none, as it does the metal SrVO₃, and VO₂, whose ions really pair."], "values": {"band_gap_eV": 2.26, "gap_type": "direct", "valence_top_at": "zone-boundary point k = (0, 0, 1)", "conduction_bottom_at": "zone-boundary point k = (0, 0, 1)", "least_direct_gap_eV": 2.26, "sizes_of_the_largest_moments_within_atomic_spheres_μB": {"Ti": 0.68}}, "structure": {"cell": {"a": 5.938, "b": 6.004, "c": 8.706}, "sites": [["Mg", "4a", 0, 0, 0], ["Ti", "4c", 0.25, 0.25, 0.25], ["Ti", "4e", 0, 0.25, 0.6215], ["O", "8h", 0, 0.0031, 0.2389], ["O", "8i", 0.2435, 0.25, 0.0207]], "relaxed_in": "r²SCAN+U (U = 1.4 eV on Ti)", "starting_structure": "a calculated one from the Materials Project"}, "ground_state": {"method": "r²SCAN+U", "program": "dft", "energy_above_hull_meV_per_atom": 60, "band_gap_eV": 1.31, "magnetic_order": "antiferromagnetic"}, "notes_on_the_results": {"notes": ["The remaining notes are on the crystal's structure and ground state.", "The crystal lies 60 meV per atom above another structure of this formula, one from the Materials Project in space group P4_1."]}, "run_times": {"this_property": ["HSE06 single point with band energies (14 atoms, 48 k-points, bands at 4 k-points, spin-polarised): 55 s on 16 vCPUs (AMD EPYC)."]}}